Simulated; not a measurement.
{"formula": "NaC3O3", "space_group": "Fddd", "property": "spin–orbit splittings at the band edges", "method": {"name": "r²SCAN with spin–orbit coupling", "program": "dft", "known_error": "In our tests on 11 semiconductors with no atom heavier than tellurium, r²SCAN's split-off energies were typically 5% under the measured ones (in Carrier and Wei, arXiv:cond-mat/0403409), while its gaps are usually too narrow, and its spin splittings have had only one test against measurement (Sakano et al., arXiv:1205.3005)."}, "notes": ["The bands, and so the gap, were made self-consistent with spin–orbit coupling, with no atom moved.", "The crystal has an inversion, which with time reversal keeps every level twofold, so no band's spins are split.", "Coordinates of k are in the reciprocal axes of the conventional cell."], "structure": {"origin_choice": 2, "cell": {"a": 7.901, "b": 11.34, "c": 14.253}, "sites": [["Na", "16f", 0.125, 0.2713, 0.125], ["C", "16g", 0.125, 0.125, 0.5216], ["C", "32h", 0.0354, 0.368, 0.9264], ["O", "16g", 0.125, 0.125, 0.4343], ["O", "32h", 0.0781, 0.3568, 0.2814]], "relaxed_in": "r²SCAN", "starting_structure": "a measured one from the Crystallography Open Database"}, "values": {"r²SCAN_gap_without_the_coupling_eV": 1.02, "r²SCAN_gap_with_the_coupling_eV": 1.02, "valence_top_at": "near k = (0.47, 0, 0.03)", "conduction_bottom_at": "near k = (0, 0.75, 0)", "valence_spin_splitting_meV": 0, "valence_spin_splitting_coefficient_α_eV_Å": 0, "conduction_spin_splitting_meV": 0, "conduction_spin_splitting_coefficient_α_eV_Å": 0}, "ground_state": {"method": "r²SCAN", "program": "dft", "energy_above_hull_meV_per_atom": 268, "magnetic_order": "none"}, "notes_on_the_results": {"notes": ["Without the coupling, neither edge is a threefold level that lies clear of the other bands, so no split-off energy is given.", "The remaining notes are on the crystal's structure and ground state.", "At its size, the gap in r²SCAN is typically 20 to 40% too narrow, by our tests, and can be under half the real one."]}, "run_times": {"this_property": ["r²SCAN+SOC single point with band energies (28 atoms, 32 k-points, with a search for the band edges over many further k-points): 16 s on 16 vCPUs (AMD EPYC)."]}}